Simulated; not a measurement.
{"formula": "Sc4Au3Zn", "space_group": "R-3m", "property": "orbital make-up of the electronic states", "method": {"name": "r²SCAN, with Löwdin's projections of the states", "program": "our DFT code", "known_error": "In our tests on 61 crystals, our DFT code and VASP agreed within 0.05 eV on a centre and 1 point on a share nine times in ten, but another choice of orbitals often changes a share by 10 to 60% of itself, and typically moves a centre by 0.1 eV, or by 0.3 for an early metal's d and 0.7 for a metal's p."}, "notes": ["Our DFT code projects the states on free atoms' orbitals, made orthogonal by Löwdin's method, and our own script averages over energy, so counts and shares are approximate.", "A shell's centre is the mean energy of the middle 80% of its filled states, over all its element's atoms, and its marks are the means around their 10% and 90% points. Its count includes its share of the bonds, so a formally empty shell has one too.", "In our tests against measurement (in arXiv:1505.05245 and arXiv:2007.11150), r²SCAN put the d states of Zn and Cd 1.6 to 3.2 eV too high.", "Energies are from the Fermi level, and states are counted down to −12 eV, or −17 for Sc 3d and Zn 3d. A shell may have gaps between its marks, so its centre is a mean and needn't be a level. Weight in a distant band can pull a mark far out, and the centre too.", "Densities of states are of both spins, and are converged to about 5%, except beside narrow peaks and in dips. Those at the Fermi level are averaged over about 0.1 eV, so beside a steep edge they take in its tail.", "The rest of the states lies in shells that aren't named, such as most elements' outer s, or in no orbital, as between the atoms. Most metals' empty p shells aren't projected on, so their neighbours' counts and shares take in part of that weight.", "The d shell of Sc is wide enough to take in part of the neighbours' states, so its weight in the filled states and at the Fermi level can be too high.", "These states are calculated without spin–orbit coupling, which would split Au 5d."], "values": {"filled_shells": {"Sc 3d": {"electrons_per_atom": 1.9, "centre_eV": -2.24, "lower_mark_eV": -5.7, "upper_mark_eV": -0.3}, "Au 5d": {"electrons_per_atom": 9.6, "centre_eV": -5.28, "lower_mark_eV": -5.9, "upper_mark_eV": -4.3}, "Zn 3d": {"electrons_per_atom": 9.9, "centre_eV": -7.37, "lower_mark_eV": -7.4, "upper_mark_eV": -7.3}}, "states_at_the_fermi_level_per_eV_per_atom": 0.64, "mean_states_per_eV_per_atom_in_ranges_from_the_fermi_level": {"−1.5 to 0 eV": 0.59, "−0.3 to 0 eV": 0.58, "0 to 0.3 eV": 0.72, "0 to 1.5 eV": 1.06}, "shares_at_the_fermi_level_percent": {"Sc 3d": 67, "Au 5d": 5, "the rest": 28}, "states_at_the_fermi_level_per_eV_per_atom_of_its_element": {"Sc 3d": 0.85, "Au 5d": 0.085, "Zn 3d": 0.013}}, "structure": {"cell": {"a": 4.759, "c": 23.504}, "sites": [["Sc", "6c", 0, 0, 0.1234], ["Sc", "6c", 0, 0, 0.3744], ["Au", "3a", 0, 0, 0], ["Au", "6c", 0, 0, 0.2425], ["Zn", "3b", 0, 0, 0.5]], "relaxed_in": "r²SCAN", "starting_structure": "a calculated one from the Alexandria database"}, "ground_state": {"method": "r²SCAN", "program": "our DFT code", "energy_above_hull_meV_per_atom": 2, "magnetic_order": "none"}, "notes_on_the_results": {"notes": ["Within 1.5 eV of the Fermi level the density of states, per eV and atom and averaged over about 0.1 eV, is highest (1.63) at +1.25 eV. Within 1.5 eV of the Fermi level it is lowest (0.47) at the lower end of that range."]}, "run_times": {"this_property": ["Our DFT code, r²SCAN single point with density of states (8 atoms, 9×9×9 k-mesh, 16×16×16 k-mesh for the density of states): 27 s on 16 vCPUs (AMD EPYC)."]}}